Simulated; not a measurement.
{"formula": "(NH4)2SO4", "space_group": "Pna2_1", "property": "relaxed structure and formation energy", "method": {"name": "r²SCAN+rVV10", "program": "dft", "known_error": "On molecular and organic crystals with hydrogen in our tests, none with a Hubbard U, it put 14 formation energies 0.1 eV per atom below their measured enthalpies, and made volumes 5% too small, on average. Its competing phases and elements may have used any of our builds. Put on one zero, their energies agreed within 0.13 meV per atom in nine of ten, but about one magnetic run in fifty ended in another state."}, "notes": ["The hull is built from a list of measured and predicted phases of these elements, in the same method. Most of those were relaxed by a learned potential and then loosely by DFT, which in a few left the potential's cell as it was.", "The formation energy leaves out zero-point energy, which matters with so much hydrogen, and in our tests those of compounds rich in N–H bonds lay 0.06 to 0.19 eV per atom below their measured enthalpies.", "The cohesive energy is relative to free atoms, and not to free molecules.", "A label such as N1 counts that element's sites, in the structure's order.", "In a crystal of molecules, the gap in r²SCAN+rVV10 was typically 35 to 45% narrower than by G₀W₀ in our tests."], "values": {"formation_energy_eV_per_atom": -0.92, "energy_above_hull_meV_per_atom": 0, "cohesive_energy_eV_per_atom": 3.77, "band_gap_eV": 5.95, "gap_is_direct": true, "least_direct_gap_eV": 5.95, "density_g_per_cm3": 1.83, "volume_Å3_per_atom": 8.01, "magnetic_order": "none", "dimensions_of_bonding": 0, "is_polar": true, "nearest_neighbours_Å": {"N–H": 1.02, "S–O": 1.47}, "neighbours": {"N1 and N2": "4 H at 1.02 to 1.04 Å", "H1": "1 N at 1.02 Å, facing 1 O at 2.10 Å (N–H···O 134°)", "H2, H3, H4, H5, H6, H7 and H8": "1 N at 1.03 to 1.04 Å, facing 1 O at 1.77 to 1.98 Å (N–H···O 154 to 177°)", "S": "4 O (1 at 1.47 and 3 at 1.49 Å)", "O1, O2, O3 and O4": "1 S at 1.47 to 1.49 Å"}, "lowest_mixture_of_other_formulas": [{"formula": "(NH4)3(HSO4)(SO4)", "space_group": "P-1", "share_of_atoms": 0.806, "formation_energy_eV_per_atom": -0.974}, {"formula": "NH3·H2O", "space_group": "Pbca", "share_of_atoms": 0.13, "formation_energy_eV_per_atom": -0.675}, {"formula": "(NH4)2S", "space_group": "Fm-3m", "share_of_atoms": 0.051, "formation_energy_eV_per_atom": -0.377, "structure_is_from": "OQMD"}, {"formula": "N2", "space_group": "P4_2/mnm", "share_of_atoms": 0.012, "formation_energy_eV_per_atom": -0.047, "structure_is_from": "the Materials Project"}], "energy_above_that_mixture_meV_per_atom": -27}, "measured": ["Measured at 180 K: a = 7.837 Å, b = 10.610 Å and c = 5.967 Å (Schlemper and Hamilton, The Journal of Chemical Physics, 1966; COD 9009883). The relaxed volume is 3.1% smaller. In the measured cell, the relaxed fractional coordinates put every atom but H within 0.10 Å of its measured place, and every H within 0.16 Å. A measured place of H is often rough, above all where it was found with X-rays, which hardly see H and put it too near the atom that it is bonded to.", "Measured on (NH4)2SO4 (mascagnite, orthorhombic, Pnma): density 1.77 g/cm³.", "Measured on (NH4)2SO4 (Pnma): density 1.8 g/cm³ (298 K).", "Measured on (NH4)2SO4 (orthorhombic, Pnma): density 1.769 g/cm³ (323 K).", "Measured on (NH4)2SO4 (orthorhombic, Pnma): formation enthalpy -1180.9 kJ/mol, or -0.81595 eV/atom (298 K).", "Measured on (NH4)2SO4 (Pnma): formation enthalpy -1179.3 kJ/mol (298 K).", "Measured on (NH4)2SO4 (Pnma): formation enthalpy -281.9 kcal/mol (298 K).", "Measured: volume 8.27 Å³/atom (180 K, diffraction)."], "structure": {"cell": {"a": 7.87, "b": 10.392, "c": 5.876}, "sites": [["N", "4a", 0.0172, 0.1978, 0], ["N", "4a", 0.176, 0.3922, 0.4806], ["H", "4a", 0.0178, 0.2959, 0.0017], ["H", "4a", 0.0418, 0.1631, 0.1616], ["H", "4a", 0.0565, 0.3598, 0.4354], ["H", "4a", 0.1007, 0.8366, 0.4547], ["H", "4a", 0.1089, 0.1646, 0.8883], ["H", "4a", 0.1828, 0.4067, 0.6543], ["H", "4a", 0.1965, 0.4782, 0.3956], ["H", "4a", 0.2347, 0.8258, 0.9309], ["S", "4a", 0.242, 0.0746, 0.4866], ["O", "4a", 0.0582, 0.0895, 0.4466], ["O", "4a", 0.1615, 0.6547, 0.822], ["O", "4a", 0.2138, 0.6166, 0.2219], ["O", "4a", 0.2063, 0.4372, 0.9585]], "relaxed_in": "r²SCAN+rVV10", "before_relaxation": {"source": "a measured one from the Crystallography Open Database", "space_group": "Pna2_1", "cell": {"a": 7.837, "b": 10.61, "c": 5.967}, "sites": [["N", "4a", 0.0204, 0.1999, 0], ["N", "4a", 0.1808, 0.3958, 0.489], ["H", "4a", 0.01, 0.293, 0.009], ["H", "4a", 0.055, 0.172, 0.156], ["H", "4a", 0.064, 0.36, 0.45], ["H", "4a", 0.092, 0.842, 0.466], ["H", "4a", 0.104, 0.17, 0.886], ["H", "4a", 0.182, 0.412, 0.652], ["H", "4a", 0.191, 0.48, 0.401], ["H", "4a", 0.229, 0.836, 0.946], ["S", "4a", 0.243, 0.079, 0.494], ["O", "4a", 0.061, 0.098, 0.456], ["O", "4a", 0.161, 0.654, 0.827], ["O", "4a", 0.206, 0.618, 0.221], ["O", "4a", 0.216, 0.443, 0.966]]}}, "notes_on_the_results": {"notes": ["DFT reaches this structure both by itself and after a learned potential has taken the relaxation's first steps. No distortion of lower symmetry was looked for, except any that an order of spins or orbitals brings, so the crystal may be unstable against one.", "The strongest bonds, judged by their lengths, form separate NH₄ and SO₄ groups, and the shortest contact between those is H–O at 1.77 Å. Between atoms other than H it is N–O at 2.80 Å.", "The formation energy is relative to N₂ molecules, H₂ molecules, orthorhombic S₈ and O₂ molecules.", "Another structure of this formula, one from the Materials Project in space group Pnma, lies 6 meV per atom above the crystal.", "The relaxed crystal is itself among the listed phases, one from the Materials Project, and the Materials Project or the COD lists a sample in its space group.", "No moments survive from a start with parallel spins.", "The band gap is direct, at Γ. The valence bands are as high at a point near k = (0, 0, 0.27), to within 0.01 eV. Here k is in the reciprocal axes of the conventional cell."]}, "run_times": {"relaxation_and_ground_state": ["The learned potential PET-MAD, first guess at the structure, which DFT may not use (60 atoms): 32 s on 4 vCPUs (AMD EPYC).", "r²SCAN+rVV10 single point, 2 runs (60 atoms, 24 k-points, spin-polarised): 15 to 21 s each on 16 vCPUs (AMD EPYC).", "r²SCAN+rVV10 relaxation, 4 runs (60 atoms): from 17 s (18 k-points, 6 steps) to 25 s (24 k-points, 9 steps) on 16 vCPUs (AMD EPYC), summing to 81 s.", "r²SCAN+rVV10 single point with band energies, 2 runs (60 atoms, 24 k-points): 13 s (bands at 16 k-points) and 30 s (bands at 57 k-points) on 16 vCPUs (AMD EPYC).", "Together these used 45 vCPU-minutes."]}}